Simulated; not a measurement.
{"formula": "Li5ScO4", "space_group": "P2/m", "property": "electric field gradients and quadrupole couplings", "method": {"name": "r²SCAN", "program": "dft", "known_error": "In our tests on 74 crystals, 83 quadrupole couplings of various elements lay typically 10% from the measured ones, and within 25% four times in five, though small ones can be far off."}, "notes": ["The gradients are for atoms at rest. Vzz is the tensor's principal value of largest size. A coupling is the size of eQVzz/h, for the isotope's tabulated quadrupole moment Q (Stone, IAEA, INDC(NDS)-0833, 2021). A site's number counts its element's sites in the structure's order.", "The remaining notes are on the crystal's structure and ground state.", "The gap in r²SCAN is typically 20 to 30% too narrow, by our tests."], "values": {"sites": {"Li1": {"Vzz_1e21_V_per_m2": -0.074, "asymmetry": 0.2, "isotope": "7Li", "quadrupole_coupling_size_MHz": 0.072, "highest_NQR_line_MHz": 0.036}, "Li2": {"Vzz_1e21_V_per_m2": 0.166, "asymmetry": 0.78, "isotope": "7Li", "quadrupole_coupling_size_MHz": 0.161, "highest_NQR_line_MHz": 0.088}, "Li3": {"Vzz_1e21_V_per_m2": -0.182, "asymmetry": 0.43, "isotope": "7Li", "quadrupole_coupling_size_MHz": 0.176, "highest_NQR_line_MHz": 0.091}, "Sc": {"Vzz_1e21_V_per_m2": -3.26, "asymmetry": 0.56, "Vzz_axis": "towards a neighbouring O", "isotope": "45Sc", "quadrupole_coupling_size_MHz": 17.3, "highest_NQR_line_MHz": 3.6}, "O1": {"Vzz_1e21_V_per_m2": -1.0, "asymmetry": 0.26, "isotope": "17O", "quadrupole_coupling_size_MHz": 0.621, "highest_NQR_line_MHz": 0.184}, "O2": {"Vzz_1e21_V_per_m2": 1.17, "asymmetry": 0.18, "isotope": "17O", "quadrupole_coupling_size_MHz": 0.725, "highest_NQR_line_MHz": 0.216}}}, "structure": {"cell": {"a": 5.155, "b": 3.162, "c": 5.363, "beta": 91.56}, "sites": [["Li", "1a", 0, 0, 0], ["Li", "2m", 0.3838, 0, 0.679], ["Li", "2n", 0.3507, 0.5, 0.1482], ["Sc", "1f", 0, 0.5, 0.5], ["O", "2m", 0.2283, 0, 0.3396], ["O", "2n", 0.2538, 0.5, 0.8138]], "relaxed_in": "r²SCAN", "starting_structure": "a calculated one from the Open Quantum Materials Database"}, "ground_state": {"method": "r²SCAN", "program": "dft", "energy_above_hull_meV_per_atom": 27, "magnetic_order": "none"}, "run_times": {"this_property": ["r²SCAN single point with electric field gradients (10 atoms, 400 k-points): 11 s on 4 vCPUs (Intel Xeon)."]}}